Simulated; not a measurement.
{"formula": "Rb3K2AuBi2", "space_group": "R-3m", "property": "relaxed structure and formation energy", "method": {"name": "r²SCAN+rVV10", "program": "our DFT code"}, "notes": ["A learned potential took the relaxation's first steps, and DFT finished it. No distortion of lower symmetry was looked for, except any that an order of spins or orbitals brings, so the crystal may be unstable against one.", "The values with spin–orbit coupling rest on a further run, with no atom moved. All the others leave it out. In our tests on six compounds, our DFT code and VASP differed by 0.01 eV per atom on average in the coupling's effect on the formation energy.", "The hull is built from a list of measured and predicted phases of these elements, in the same method. Most of those were relaxed by a learned potential and then loosely by DFT, which in a few left the potential's cell as it was.", "In our tests the cohesive energies of 22 transition metals missed by 0.4 eV per atom on average, and a compound carries its elements' errors in proportion.", "Without spin–orbit coupling, which lowers free atoms of Tl, Pb, Bi and Po, the cohesive energy is too high.", "A label such as Rb1 counts that element's sites, in the structure's order.", "The formation energy is relative to bcc Rb, bcc K, fcc Au and rhombohedral Bi.", "Our list of phases has no other structure of this formula, so none was compared.", "Its two gaps alone don't show whether spin–orbit coupling has inverted the bands.", "Without spin–orbit coupling, the gap in r²SCAN+rVV10 of a compound of Pb, Bi or Po can be far wider than the real one, as it is in PbTe and Bi₂Te₃.", "With spin–orbit coupling a gap in r²SCAN+rVV10 is usually too narrow, unless the bands are inverted, so it needn't be nearer the real one than the gap without."], "values": {"formation_energy_eV_per_atom": -0.526, "energy_above_hull_meV_per_atom": 0, "cohesive_energy_eV_per_atom": 2.18, "band_gap_eV": 0.79, "gap_is_direct": false, "least_direct_gap_eV": 1.06, "density_g_per_cm3": 5.0, "volume_Å3_per_atom": 39.41, "magnetic_order": "none", "formation_energy_with_spin_orbit_eV_per_atom": -0.511, "band_gap_with_spin_orbit_eV": 0.36, "least_direct_gap_with_spin_orbit_eV": 0.68, "dimensions_of_bonding": 3, "is_polar": false, "nearest_neighbours_Å": {"Au–Bi": 2.74, "K–Bi": 3.59, "Rb–Au": 3.63, "Rb–K": 3.81}, "neighbours": {"Rb1": "6 K at 3.81 Å, 2 Rb at 4.02 Å and 6 Bi at 4.13 Å", "Rb2": "3 Au at 3.63 Å, 4 Rb (3 at 3.94 and 1 at 4.02 Å), 3 Bi at 3.98 Å and 4 K (1 at 4.32 and 3 at 4.35 Å)", "K": "4 Bi (3 at 3.59 and 1 at 3.63 Å) and 7 Rb (3 at 3.81, 1 at 4.32 and 3 at 4.35 Å)", "Au": "2 Bi at 2.74 Å (180° apart) and 6 Rb at 3.63 Å", "Bi": "1 Au at 2.74 Å, 4 K (3 at 3.59 and 1 at 3.63 Å) and 6 Rb (3 at 3.98 and 3 at 4.13 Å)"}, "lowest_mixture_of_other_formulas": [{"formula": "Rb5AuBi2", "space_group": "C2/c", "share_of_atoms": 0.6, "formation_energy_eV_per_atom": -0.506, "structure_is_by_analogy": true}, {"formula": "K5AuBi2", "space_group": "C2/c", "share_of_atoms": 0.4, "formation_energy_eV_per_atom": -0.524, "structure_is_by_analogy": true}], "energy_above_that_mixture_meV_per_atom": -13}, "structure": {"cell": {"a": 6.095, "c": 29.401}, "sites": [["Rb", "3a", 0, 0, 0], ["Rb", "6c", 0, 0, 0.1366], ["K", "6c", 0, 0, 0.2835], ["Au", "3b", 0, 0, 0.5], ["Bi", "6c", 0, 0, 0.407]], "relaxed_in": "r²SCAN+rVV10", "before_relaxation": {"source": "a guess, made by putting other elements into another crystal's structure, and relaxing or resizing it with learned potentials", "space_group": "R-3m", "cell": {"a": 6.147, "c": 29.539}, "sites": [["Rb", "3a", 0, 0, 0], ["Rb", "6c", 0, 0, 0.1359], ["K", "6c", 0, 0, 0.2832], ["Au", "3b", 0, 0, 0.5], ["Bi", "6c", 0, 0, 0.4068]]}}, "notes_on_the_results": {"notes": ["The relaxed crystal is itself among the listed phases, one built by analogy with a form of Rb₃K₂AuSb₂.", "No moments survive from a start with parallel spins.", "The band gap is indirect, from the zone-boundary point k = (0, 0, 1.5) to Γ. The least direct gap lies at Γ. Here k is in the reciprocal axes of the conventional cell."], "on_the_method": {"known_error": "On compounds with a large volume per atom in our tests, it missed measured formation enthalpies by 0.06 eV per atom and volumes by 1.7% on average. Its competing phases and elements may have used any of our builds. Put on one zero, their energies agreed within 0.13 meV per atom in nine of ten, but about one magnetic run in fifty ended in another state."}}, "run_times": {"relaxation_and_ground_state": ["The learned potential PET-MAD, first guess at the structure, which DFT may not use (8 atoms): 14 s on 4 vCPUs (AMD EPYC).", "Our DFT code, r²SCAN+rVV10 single point, 3 runs (8 atoms): from 11 s (32 k-points) to 15 s (200 k-points) on 4 vCPUs (Intel Xeon), summing to 40 s.", "Our DFT code, r²SCAN+rVV10 relaxation (8 atoms, 64 k-points, 6 steps): 25 s on 4 vCPUs (Intel Xeon).", "Our DFT code, r²SCAN+rVV10 relaxation (8 atoms, 108 k-points, 2 steps): 10 s on 16 vCPUs (Intel Xeon).", "Our DFT code, r²SCAN+rVV10 single point with band energies (8 atoms, 108 k-points, bands at 49 k-points): 8 s on 16 vCPUs (Intel Xeon).", "Our DFT code, r²SCAN+rVV10 single point with band energies (8 atoms, 108 k-points, bands at 6 k-points): 14 s on 4 vCPUs (Intel Xeon).", "Our DFT code, r²SCAN+rVV10+SOC single point with band energies, 2 runs (8 atoms, 32 k-points): 7 s (bands at 8 k-points) and 17 s (with a search for the band edges over many further k-points) on 16 vCPUs.", "Together these used 17 vCPU-minutes."]}}